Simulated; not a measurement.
{"material": "Nb₃Sb on 4H-SiC(0001)", "family": "contacts to silicon carbide", "design": {"semiconductor": "4H-SiC", "face": "(0001)", "contact": "Nb3Sb"}, "name": "Nb₃Sb on 4H-SiC(0001)", "semiconductor": "4H-SiC", "semiconductor_face": "(0001)", "contact": "Nb3Sb", "contact_structure": "relaxed from COD 1538942", "contact_space_group": "Pm-3n", "spin": "none, so any magnetic order is left out", "terminating_element": null, "segregated_element": null, "method": "Periodic cells of alternating semiconductor and contact, each with two interfaces and its own orientation of the contact, which takes the strain. The learned potential PET-MAD chose each cell's endings and arrangement. Our DFT code then relaxed all but the semiconductor's middle in r²SCAN (PAW, 480 eV). A barrier joins r²SCAN's Fermi level to the bulk's HSE06 band edges through the electrostatic potential in that middle, with spin–orbit coupling in the valence edge. It is the named face's, and the interface energy is the mean of that face's and the opposite one's. The interface energy is against the bulk semiconductor and the strained contact, whose strain energy is the learned potential's, at the chemical potentials given, which are in the middle of any range that is left free, and against the pure element for any added atoms. That with no reservoir has each cell at the potentials that favour it least, of those that the two crystals allow. A relaxation has settled once its forces are under 0.12 eV/Å and the next step promises under 0.03 eV, or once they are under 0.35 eV/Å and two steps have gained under 0.03 eV.", "check_against_measurements": {"summary": "This method failed its comparison with measurements on such contacts. Against 8 published barriers of cleanly laid or reacted contacts on bare 6H-SiC, it was 0.39 eV off (root mean square), and 0.18 eV too high on average. Seven more, on oxygen-covered 3C-SiC, were 0.71 eV too low. Over all 15, the difference between two contacts was 0.51 eV off, which is worse than the 0.41 eV of predicting none, and had the right sign in only 12 of 23 pairs that differ by 0.2 eV or more. Most compounds, and interface energies, are unchecked. The calculated gaps are 0.11 to 0.14 eV under the measured ones in Hara's thesis (Kyoto University). So these values are this method's, and aren't known to be a real contact's.", "properties": {}}, "notes": ["with one cell, the barrier is that of the arrangement found, and another search could give a different one", "on this polar face the barrier is rough, as the potential's slope in the semiconductor's middle is followed in a straight line to the face", "every interface is clean and at 0 K; the search lets the outer 3 to 4 Å of each crystal mix, which for a reactive metal can take up most or all of the contact, as that may be only 11 Å thick", "the search is short and can miss the lowest arrangement, and the barriers have no image lowering or band bending", "the k-mesh is shifted to leave out the zone's centre, so states at a band's very edge aren't sampled; a negative barrier means that the Fermi level lies in the band, and its size is rough", "VASP supplied the band edges' small steps from the k-mesh to the true extrema, and the spin–orbit shift", "the search could add or remove outer atoms, so the element that meets the contact needn't be the one that usually ends this face"], "electron_barrier_eV": 0.92, "hole_barrier_eV": 2.21, "hse06_band_gap_eV": 3.14, "interface_energy_J_per_m2": 1.83, "interface_energy_with_no_reservoir_J_per_m2": 2.21, "values_are": "means over the cells", "cells_without_a_result": 0, "barrier_standard_error_eV": 0.27, "barrier_standard_error_is": "from the 0.27 eV by which such a contact's cells usually scatter", "chemical_potentials_against_the_elements_eV": {"Si": -0.36, "C": -0.36, "Nb": -0.24, "Sb": -0.73}, "cells": [{"contact_face": "(210)", "contact_strains_percent": [4.2, 0.9], "area_angstrom2": 65.5, "formula": "C65Nb37Sb11Si71", "electron_barrier_eV": 0.92, "hole_barrier_eV": 2.21, "interface_energy_J_per_m2": 1.83, "rough_electron_barrier_at_the_opposite_face_eV": 1.59, "k_mesh": [6, 2, 1], "largest_force_eV_per_angstrom": 0.059, "relaxation_settled": true, "thickest_mixed_layer_angstrom": 1.5, "contact_atoms": 48, "contact_atoms_over_3.6_angstrom_from_the_semiconductors": 30, "structure_from_the_learned_potential": {"lattice_angstrom": [[0.0, 5.327, 0.0], [-12.303, 0.0, 0.0], [-0.522, 0.963, 36.051]], "species": ["Nb", "Nb", "Sb", "Nb", "Nb", "Nb", "Sb", "Nb", "Sb", "Nb", "Nb", "Nb", "Nb", "Nb", "Si", "Si", "Si", "Si", "Si", "Si", "Si", "Nb", "C", "C", "C", "C", "C", "C", "C", "C", "Si", "Si", "Si", "Si", "Si", "Si", "Si", "Si", "C", "C", "C", "C", "C", "C", "C", "C", "Si", "Si", "Si", "Si", "Si", "Si", "Si", "Si", "C", "C", "C", "C", "C", "C", "C", "C", "Si", "Si", "Si", "Si", "Si", "Si", "Si", "Si", "C", "C", "C", "C", "C", "C", "C", "C", "Si", "Si", "Si", "Si", "Si", "Si", "Si", "Si", "C", "C", "C", "C", "C", "C", "C", "C", "Si", "Si", "Si", "Si", "Si", "Si", "Si", "Si", "C", "C", "C", "C", "C", "C", "C", "C", "Si", "Si", "Si", "Si", "Si", "Si", "Si", "Si", "C", "C", "C", "C", "C", "C", "C", "C", "Si", "Si", "Si", "Si", "Si", "Si", "Si", "Si", "C", "C", "C", "C", "C", "C", "C", "C", "Si", "Si", "Si", "Si", "Si", "Si", "Si", "Si", "Nb", "C", "Nb", "Nb", "Nb", "Nb", "Sb", "Nb", "Sb", "Nb", "Sb", "Nb", "Nb", "Nb", "Nb", "Nb", "Sb", "Nb", "Nb", "Nb", "Nb", "Sb", "Nb", "Nb", "Sb", "Nb", "Nb", "Nb", "Nb", "Sb", "Nb", "Nb", "Sb", "Nb"], "cartesian_positions_angstrom": [[-9.379, 5.072, -14.114], [-0.208, 1.1, -14.104], [-3.249, 1.195, -14.179], [-6.283, 1.105, -14.063], [-9.398, 2.424, -14.066], [-2.028, 3.828, -13.578], [-6.897, 3.737, -12.956], [-12.001, 3.751, -12.251], [-10.691, 1.039, -11.823], [-4.33, 5.271, -11.828], [-1.544, 1.134, -11.732], [-4.416, 2.601, -11.738], [-7.665, 0.967, -11.651], [-9.394, 3.768, -11.374], [-2.125, 3.868, -10.981], [-0.137, 2.345, -9.869], [-3.092, 1.518, -9.788], [-6.137, 1.943, -9.748], [-5.129, 4.227, -9.696], [-8.712, 2.083, -9.653], [-7.548, 4.399, -9.628], [-0.105, 4.972, -9.594], [-12.304, 1.743, -7.956], [-3.081, 1.718, -7.918], [-10.825, 4.456, -7.904], [-9.178, 1.81, -7.861], [-6.136, 1.768, -7.847], [-4.654, 4.391, -7.864], [-1.497, 4.429, -7.862], [-7.709, 4.472, -7.762], [-3.048, 3.538, -7.334], [-10.74, 0.881, -7.307], [-9.29, 3.605, -7.267], [-1.542, 0.85, -7.257], [-12.3, 3.526, -7.228], [-4.617, 0.854, -7.25], [-7.675, 0.906, -7.188], [-6.174, 3.538, -7.166], [-12.301, 3.536, -5.337], [-1.531, 0.89, -5.359], [-9.244, 3.565, -5.355], [-10.762, 0.901, -5.381], [-6.155, 3.545, -5.306], [-7.686, 0.9, -5.317], [-3.074, 3.54, -5.396], [-4.61, 0.877, -5.358], [-10.77, 4.449, -4.731], [-12.297, 1.771, -4.723], [-7.702, 4.441, -4.714], [-9.236, 1.791, -4.726], [-4.602, 4.429, -4.726], [-6.144, 1.77, -4.705], [-1.542, 4.43, -4.74], [-3.072, 1.776, -4.734], [-10.765, 4.44, -2.836], [-12.303, 1.776, -2.836], [-7.69, 4.44, -2.836], [-9.227, 1.776, -2.836], [-4.614, 4.44, -2.836], [-6.152, 1.776, -2.836], [-1.538, 4.44, -2.836], [-3.076, 1.776, -2.836], [-9.227, 5.327, -2.205], [-10.765, 2.664, -2.205], [-6.152, 5.327, -2.205], [-7.69, 2.664, -2.205], [-3.076, 5.327, -2.205], [-4.614, 2.664, -2.205], [0.0, 0.0, -2.205], [-1.538, 2.664, -2.205], [-9.227, 5.327, -0.312], [-10.765, 2.664, -0.312], [-6.152, 5.327, -0.312], [-7.69, 2.664, -0.312], [-3.076, 5.327, -0.312], [-4.614, 2.664, -0.312], [0.0, 0.0, -0.312], [-1.538, 2.664, -0.312], [-10.765, 4.44, 0.312], [-12.303, 1.776, 0.312], [-7.69, 4.44, 0.312], [-9.227, 1.776, 0.312], [-4.614, 4.44, 0.312], [-6.152, 1.776, 0.312], [-1.538, 4.44, 0.312], [-3.076, 1.776, 0.312], [-10.765, 4.44, 2.199], [-12.303, 1.776, 2.199], [-7.69, 4.44, 2.199], [-9.227, 1.776, 2.199], [-4.614, 4.44, 2.199], [-6.152, 1.776, 2.199], [-1.538, 4.44, 2.199], [-3.076, 1.776, 2.199], [-12.303, 3.552, 2.83], [-1.538, 0.888, 2.83], [-9.227, 3.552, 2.83], [-10.765, 0.888, 2.83], [-6.152, 3.552, 2.83], [-7.69, 0.888, 2.83], [-3.076, 3.552, 2.83], [-4.614, 0.888, 2.83], [-12.303, 3.552, 4.725], [-1.54, 0.888, 4.728], [-9.222, 3.557, 4.728], [-10.761, 0.893, 4.728], [-6.15, 3.549, 4.733], [-7.684, 0.888, 4.735], [-3.079, 3.554, 4.73], [-4.619, 0.889, 4.736], [-10.765, 4.442, 5.334], [-12.304, 1.774, 5.342], [-7.681, 4.439, 5.353], [-9.219, 1.784, 5.344], [-4.618, 4.44, 5.353], [-6.154, 1.778, 5.364], [-1.538, 4.438, 5.342], [-3.081, 1.777, 5.343], [-10.765, 4.44, 7.22], [-3.085, 1.779, 7.237], [-12.305, 1.765, 7.238], [-9.216, 1.79, 7.239], [-1.536, 4.431, 7.238], [-4.619, 4.443, 7.255], [-7.677, 4.443, 7.258], [-6.154, 1.786, 7.281], [-9.227, 5.334, 7.834], [-10.765, 2.666, 7.843], [-1.545, 2.65, 7.851], [-3.073, 5.331, 7.851], [-12.298, 5.312, 7.861], [-4.608, 2.672, 7.889], [-6.148, 0.011, 7.9], [-7.693, 2.679, 7.908], [-9.229, 0.02, 9.698], [-10.772, 2.666, 9.732], [-3.072, 5.327, 9.736], [-1.566, 2.624, 9.748], [-12.296, 5.29, 9.764], [-4.604, 2.681, 9.806], [-6.151, 0.036, 9.826], [-7.699, 2.728, 9.864], [-12.307, 1.764, 10.322], [-1.58, 4.392, 10.344], [-9.269, 1.766, 10.365], [-4.578, 4.466, 10.377], [-10.707, 4.431, 10.398], [-6.139, 1.826, 10.427], [-3.09, 1.732, 10.436], [-7.731, 4.543, 10.462], [-0.091, 5.172, 12.219], [-7.837, 4.849, 12.312], [-1.51, 2.534, 12.375], [-4.534, 2.848, 12.448], [-5.748, 0.145, 12.514], [-7.906, 2.186, 12.519], [-10.917, 2.242, 12.921], [-9.843, 4.847, 13.208], [-2.545, 4.888, 13.778], [-7.481, 4.686, 14.472], [-6.088, 1.984, 14.927], [-3.022, 2.177, 14.873], [-12.327, 0.856, 15.013], [-0.095, 3.548, 15.019], [-9.109, 2.087, 15.036], [-4.941, 4.642, 15.478], [-9.897, 4.774, 16.161], [-2.501, 4.77, 16.7], [-10.514, 2.108, 17.308], [-7.39, 3.4, 17.285], [-7.411, 0.735, 17.294], [-1.278, 2.119, 17.305], [-4.297, 2.092, 17.236], [-0.035, 4.78, 17.87], [-4.956, 4.756, 18.426], [-9.902, 4.743, 19.09], [-5.629, 2.094, 19.6], [-2.515, 3.45, 19.588], [-2.512, 0.761, 19.596], [-8.655, 2.083, 19.632], [-11.719, 2.082, 19.647], [-7.43, 4.748, 20.194], [-0.067, 4.737, 20.801], [-5.005, 4.817, 21.359]]}, "structure_relaxed_in_r2scan": {"lattice_angstrom": [[0.0, 5.327, 0.0], [-12.303, 0.0, 0.0], [-0.58, 1.032, 36.034]], "species": ["Nb", "Nb", "Sb", "Nb", "Nb", "Nb", "Sb", "Nb", "Sb", "Nb", "Nb", "Nb", "Nb", "Nb", "Si", "Si", "Si", "Si", "Si", "Si", "Si", "Nb", "C", "C", "C", "C", "C", "C", "C", "C", "Si", "Si", "Si", "Si", "Si", "Si", "Si", "Si", "C", "C", "C", "C", "C", "C", "C", "C", "Si", "Si", "Si", "Si", "Si", "Si", "Si", "Si", "C", "C", "C", "C", "C", "C", "C", "C", "Si", "Si", "Si", "Si", "Si", "Si", "Si", "Si", "C", "C", "C", "C", "C", "C", "C", "C", "Si", "Si", "Si", "Si", "Si", "Si", "Si", "Si", "C", "C", "C", "C", "C", "C", "C", "C", "Si", "Si", "Si", "Si", "Si", "Si", "Si", "Si", "C", "C", "C", "C", "C", "C", "C", "C", "Si", "Si", "Si", "Si", "Si", "Si", "Si", "Si", "C", "C", "C", "C", "C", "C", "C", "C", "Si", "Si", "Si", "Si", "Si", "Si", "Si", "Si", "C", "C", "C", "C", "C", "C", "C", "C", "Si", "Si", "Si", "Si", "Si", "Si", "Si", "Si", "Nb", "C", "Nb", "Nb", "Nb", "Nb", "Sb", "Nb", "Sb", "Nb", "Sb", "Nb", "Nb", "Nb", "Nb", "Nb", "Sb", "Nb", "Nb", "Nb", "Nb", "Sb", "Nb", "Nb", "Sb", "Nb", "Nb", "Nb", "Nb", "Sb", "Nb", "Nb", "Sb", "Nb"], "cartesian_positions_angstrom": [[-9.345, 5.004, -14.118], [-0.21, 1.024, -14.116], [-3.223, 1.129, -14.174], [-6.245, 1.064, -14.043], [-9.354, 2.359, -14.062], [-1.971, 3.759, -13.617], [-6.868, 3.714, -12.938], [-11.96, 3.668, -12.282], [-10.694, 0.97, -11.836], [-4.337, 5.198, -11.831], [-1.472, 1.055, -11.714], [-4.423, 2.518, -11.737], [-7.647, 0.938, -11.62], [-9.381, 3.729, -11.368], [-2.09, 3.744, -11.027], [-0.283, 2.42, -9.819], [-3.044, 1.549, -9.794], [-6.158, 1.986, -9.752], [-5.127, 4.198, -9.702], [-8.727, 2.1, -9.652], [-7.549, 4.405, -9.64], [-0.178, 4.96, -9.558], [-12.319, 1.753, -7.948], [-3.08, 1.732, -7.917], [-10.82, 4.455, -7.91], [-9.18, 1.808, -7.869], [-6.142, 1.777, -7.852], [-4.655, 4.4, -7.875], [-1.513, 4.449, -7.819], [-7.703, 4.471, -7.77], [-3.061, 3.545, -7.323], [-10.746, 0.885, -7.323], [-9.283, 3.605, -7.267], [-1.55, 0.865, -7.229], [-12.301, 3.534, -7.225], [-4.621, 0.863, -7.263], [-7.673, 0.902, -7.194], [-6.171, 3.544, -7.17], [-12.301, 3.544, -5.33], [-1.535, 0.903, -5.338], [-9.242, 3.566, -5.354], [-10.764, 0.904, -5.386], [-6.156, 3.548, -5.306], [-7.686, 0.903, -5.318], [-3.08, 3.547, -5.387], [-4.61, 0.882, -5.359], [-10.767, 4.452, -4.734], [-12.295, 1.778, -4.724], [-7.701, 4.444, -4.719], [-9.236, 1.792, -4.73], [-4.606, 4.435, -4.728], [-6.146, 1.773, -4.71], [-1.544, 4.437, -4.74], [-3.076, 1.783, -4.732], [-10.765, 4.44, -2.836], [-12.303, 1.776, -2.836], [-7.69, 4.44, -2.836], [-9.227, 1.776, -2.836], [-4.614, 4.44, -2.836], [-6.152, 1.776, -2.836], [-1.538, 4.44, -2.836], [-3.076, 1.776, -2.836], [-9.227, 5.327, -2.205], [-10.765, 2.664, -2.205], [-6.152, 5.327, -2.205], [-7.69, 2.664, -2.205], [-3.076, 5.327, -2.205], [-4.614, 2.664, -2.205], [0.0, 0.0, -2.205], [-1.538, 2.664, -2.205], [-9.227, 5.327, -0.312], [-10.765, 2.664, -0.312], [-6.152, 5.327, -0.312], [-7.69, 2.664, -0.312], [-3.076, 5.327, -0.312], [-4.614, 2.664, -0.312], [0.0, 0.0, -0.312], [-1.538, 2.664, -0.312], [-10.765, 4.44, 0.312], [-12.303, 1.776, 0.312], [-7.69, 4.44, 0.312], [-9.227, 1.776, 0.312], [-4.614, 4.44, 0.312], [-6.152, 1.776, 0.312], [-1.538, 4.44, 0.312], [-3.076, 1.776, 0.312], [-10.765, 4.44, 2.199], [-12.303, 1.776, 2.199], [-7.69, 4.44, 2.199], [-9.227, 1.776, 2.199], [-4.614, 4.44, 2.199], [-6.152, 1.776, 2.199], [-1.538, 4.44, 2.199], [-3.076, 1.776, 2.199], [-12.303, 3.552, 2.83], [-1.538, 0.888, 2.83], [-9.227, 3.552, 2.83], [-10.765, 0.888, 2.83], [-6.152, 3.552, 2.83], [-7.69, 0.888, 2.83], [-3.076, 3.552, 2.83], [-4.614, 0.888, 2.83], [-12.302, 3.55, 4.724], [-1.539, 0.887, 4.724], [-9.223, 3.555, 4.728], [-10.76, 0.891, 4.726], [-6.151, 3.549, 4.73], [-7.685, 0.887, 4.733], [-3.078, 3.554, 4.727], [-4.619, 0.889, 4.73], [-10.765, 4.441, 5.339], [-12.303, 1.772, 5.341], [-7.682, 4.438, 5.355], [-9.219, 1.782, 5.348], [-4.619, 4.441, 5.351], [-6.154, 1.777, 5.363], [-1.536, 4.438, 5.342], [-3.08, 1.777, 5.34], [-10.765, 4.44, 7.225], [-3.082, 1.775, 7.225], [-12.304, 1.765, 7.235], [-9.214, 1.787, 7.239], [-1.534, 4.431, 7.235], [-4.62, 4.445, 7.243], [-7.679, 4.443, 7.257], [-6.153, 1.781, 7.274], [-9.226, 5.333, 7.844], [-10.762, 2.663, 7.846], [-1.548, 2.649, 7.845], [-3.075, 5.327, 7.852], [-12.3, 5.314, 7.867], [-4.604, 2.672, 7.873], [-6.146, 0.008, 7.905], [-7.685, 2.679, 7.91], [-9.225, 0.015, 9.71], [-10.77, 2.656, 9.729], [-3.075, 5.319, 9.726], [-1.567, 2.625, 9.736], [-12.296, 5.29, 9.78], [-4.585, 2.678, 9.765], [-6.147, 0.026, 9.826], [-7.682, 2.719, 9.86], [-12.319, 1.77, 10.326], [-1.597, 4.385, 10.361], [-9.256, 1.764, 10.37], [-4.569, 4.448, 10.399], [-10.705, 4.422, 10.396], [-6.098, 1.829, 10.45], [-3.091, 1.72, 10.458], [-7.728, 4.534, 10.472], [-0.092, 5.174, 12.216], [-7.885, 4.897, 12.32], [-1.5, 2.468, 12.452], [-4.518, 2.816, 12.543], [-5.777, 0.124, 12.497], [-7.92, 2.209, 12.541], [-10.918, 2.218, 12.941], [-9.89, 4.841, 13.261], [-2.516, 4.844, 13.818], [-7.496, 4.724, 14.492], [-6.1, 1.997, 14.944], [-3.024, 2.155, 14.864], [-12.301, 0.859, 15.037], [-0.053, 3.543, 15.027], [-9.12, 2.094, 15.047], [-4.947, 4.646, 15.474], [-9.879, 4.765, 16.198], [-2.506, 4.773, 16.718], [-10.545, 2.105, 17.317], [-7.387, 3.395, 17.306], [-7.4, 0.747, 17.299], [-1.288, 2.124, 17.312], [-4.294, 2.088, 17.253], [-0.044, 4.784, 17.847], [-4.962, 4.76, 18.422], [-9.914, 4.766, 19.107], [-5.648, 2.098, 19.598], [-2.527, 3.452, 19.586], [-2.524, 0.774, 19.59], [-8.665, 2.096, 19.633], [-11.713, 2.094, 19.653], [-7.436, 4.752, 20.186], [-0.074, 4.737, 20.775], [-5.027, 4.817, 21.36]]}}], "notes_on_the_results": {"notes": ["the search could add or remove atoms at the chemical potentials given, as if from a reservoir, and the interface energy includes what that gained; had the two crystals been their only source, with pure elements left over, the same cells would give 2.21 J/m², or less if those elements reacted in turn"]}, "run_times": ["structure search with the learned potential PET-MAD (184 atoms): 906 s on 16 vCPUs (AMD EPYC).", "r²SCAN relaxation in our DFT code (184 atoms): 281 s on 16 vCPUs (Intel Xeon).", "r²SCAN single point in our DFT code (184 atoms): 457 s on 16 vCPUs (Intel Xeon)."]}